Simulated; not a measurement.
{"step": "MoO2F2* → MoO2F* + F*", "covered_by": "CO*, 12 in the cell, or 10.7 a nm²", "face": "Mo(110)", "about": "Part of a network of reactions for the thermal atomic layer deposition of Mo on itself. The slab was cut from the crystal at rev-vdW-DF2's lattice (a = 3.149 Å), and is 6.7 Å thick, with its lowest 50% of atoms held. In rev-vdW-DF2's tests of this slab with Cl, CO and an adatom, a finer k-mesh than the energies' moved an energy of adsorption by up to 0.03 eV (1.5%), a wider cell (where the site was the same) by 0.02 eV (0.8%), and more held layers by 0.02 eV (0.9%), where the percentages are of those energies' mean size. ", "method": "Plane-wave PAW DFT in our DFT code. rev-vdW-DF2 made the structures and vibrations, from starts that learned potentials proposed, and r²SCAN+rVV10, optB88-vdW and RPBE are single points on those structures. optB88-vdW is close kin to rev-vdW-DF2, so their agreement shows little. RPBE has no dispersion, so it binds large fragments too weakly, to the slab and to each other. A star marks what is adsorbed. Energies are electronic, with no zero-point energy unless they say so. PET-MAD ran with D3 dispersion. The slab is Mo64, with its lowest 32 atoms held, in a cell of 1.12 nm² by 25 Å, with a dipole correction. Its k-mesh is 2×2 shifted for structures and 3×3 for energies, which are extrapolated from a Gaussian smearing of 0.2 eV. Each energy had a search for lower electronic states. rev-vdW-DF2's also tested for a magnet, and the other methods have spin only where it found one. In a bond or a structure the slab's atoms are marked (s) and the layer's (l), and z is from the slab's highest atom under the layer alone. Atoms count as bonded within 1.22 times the sum of their covalent radii plus 0.1 Å, and hollows of different stacking aren't told apart. Wavenumbers are with the slab held still, so by the reduced mass the stretch of a bond to one of its atoms is too low, by up to about half where that atom is much the lighter. The layer is held still too, so the stretch of a heavy atom's bond to one of its light atoms can be several times too low. The layer's copies are spectators, and whatever the equation names is added to them. Every structure has that same count, which stay whole on the slab but are arranged anew, and its energy is taken against the layer alone, as its own search arranged it, which needn't be the lowest way. What is added can squeeze the spectators into the rest of a small cell, which can cost more than on a wide face at this coverage. Only a metal atom that is added, bare or in a complex, may bond to spectators, and not if one of its ligands is their like. Any other bond to one counts as another species, and so as another step. Whether such a layer would form, or last at a process's temperature, isn't tested here. Each reactant and product is at its lowest found, in a cell of its own with the whole layer. But MoO2F2* was sought by landing the free molecule, so a lower form may lie behind a barrier. A path may pass through such a form, and the values still count from the given one.", "the_layer_alone_in_rev-vdW-DF2": {"copies_by_their_bonds": {"C to 1 Mo": 8, "C to 3 Mo": 4}}, "search": "The learned potential PET-MAD began 18 scans and 40 guesses with the bonds half made, tried tops in 64 further arrangements of the spectators, and refined the lowest. DFT tried 3 of its lowest paths, and a lower one may exist. Moves between sites, of the spectators too, are taken to be faster than the step.", "known_errors": ["Against 15 barriers of small molecules on Ru, Rh, Ir and NiAl, derived from measurements (three are those of functionals that match molecular beams, one of them RPBE), the mean absolute error was 0.41 eV (46% of the mean size) in rev-vdW-DF2, 0.50 (55%) in r²SCAN+rVV10, 0.35 (39%) in optB88-vdW and 0.16 (18%) in RPBE. On average rev-vdW-DF2 put the 7 from the gas 0.56 eV (77%) too low, the 5 splittings on the surface 0.29 eV (31%) too low and the 3 recombinations 0.28 eV (22%) too high. In rev-vdW-DF2, 29 differences between them of over 0.2 eV (0.87 on average) were 58% off, and 86% had the right sign. So rev-vdW-DF2 missed our pass mark (0.2 eV and 25%, with differences under 50% off and 85% right in sign). RPBE met it. Trends between faces are barely tested. No measured case had a halogen, a precursor or a large ligand, or was on Mo or a silicide.", "In all 26 whole reactions that were checked against tabulated enthalpies (of metal halides, carbonyls and RuO₄), all four methods put the way from the gaseous precursor to the film too far uphill, by a mean 1.6 to 1.9 eV a molecule (47% to 57% of the mean size). Their spread doesn't show this error, and how it's shared among the steps is unknown.", "That check is of clean faces. Among spectators only two values were checked, water's binding among O on Ru and CO's barrier to burning among O on Rh (with 0.44 of a layer, against the measured 0.5), and the mean absolute error was 0.18 eV (20% of the mean size) in rev-vdW-DF2, 0.33 (37%) in r²SCAN+rVV10, 0.18 (21%) in optB88-vdW and 0.27 (30%) in RPBE. These are too few for a pass.", "A lower arrangement may exist. A fragment that is no step's reactant has seldom had such a start.", "Of 161 random states and tops on covered faces, a search twice as long from another seed found one lower by over 0.1 eV for 29 (18%), by 1.12 eV at most, and only a higher one for 25. It found one for 1 of the 2 that had none.", "In 14 random cases with no spin in the narrower cells, VASP's r²SCAN+rVV10 gave the saddles' heights over their two ends within 0.008 eV of this program's on average (1.0% of their mean size), and 0.04 eV at worst."], "outcome": "The top is a saddle that was converged on DFT's forces, with a negative curvature along its mode. DFT relaxations from its two sides gave the structures before and after it. Those could stop at 0.05 eV/Å, so either may be a shelf and no true minimum.", "top_above_the_reactants_eV": {"covered": {"r²SCAN+rVV10": 1.53, "optB88-vdW": 1.36, "RPBE": 1.39}, "clean": {"rev-vdW-DF2": 0.45, "r²SCAN+rVV10": 0.43, "optB88-vdW": 0.42, "RPBE": 0.48}}, "top_above_the_free_molecule_eV": {"covered": {"r²SCAN+rVV10": -1.66, "optB88-vdW": -0.86, "RPBE": 1.83, "signs": "differ, but only by RPBE's"}, "clean": {"rev-vdW-DF2": -3.6, "r²SCAN+rVV10": -4.11, "optB88-vdW": -3.66, "RPBE": -2.03}}, "rise_of_the_top_from_the_clean_face_eV": {"r²SCAN+rVV10": 2.45, "optB88-vdW": 2.81, "RPBE": 3.85, "signs": "agree"}, "rates": {"about": "By transition-state theory, at kT/h over the highest in free energy of the top and the two sides, with no tunnelling, diffusion or count of equivalent paths. Where two fragments meet, a constant is per site, and is to be multiplied by both coverages. The adsorbate's atoms vibrate harmonically on a rigid slab, with imaginary modes and those under 50 cm⁻¹ raised to that, which understates the entropy of what is loosely bound. They leave out the layer's own vibrations and the entropy of its arrangements. The products apart have no energy here, so no rise to them is counted.", "°C": [200, 300, 400], "forward": {"rev-vdW-DF2_zero_point_change_to_the_top_eV": -0.01, "rev-vdW-DF2_prefactor_over_the_top_at_300_°C_per_s": "2.0e+12", "log10_rate_constant_per_s": {"rev-vdW-DF2": [-2.7, -0.1, 1.8], "r²SCAN+rVV10": [-3.9, -1.0, 1.0], "optB88-vdW": [-2.0, 0.5, 2.2], "RPBE": [-2.4, 0.2, 2.0], "range": [1.9, 1.5, 1.2], "range_without_RPBE": [1.9, 1.5, 1.2]}}, "from_the_gas": {"about": "Of an ideal gas that is trapped at every collision, and then either leaves or takes this step, on 15 sites a nm². It assumes a free way to where the path begins, which may be a ready hole in the layer, so the real chance may be orders of magnitude lower.", "collisions_per_site_and_s_at_10_Pa": [6300.0, 5700.0, 5300.0], "log10_chance_per_collision_if_the_way_in_is_free": {"rev-vdW-DF2": [0.0, 0.0, 0.0], "r²SCAN+rVV10": [0.0, 0.0, 0.0], "optB88-vdW": [0.0, -0.1, -0.4], "RPBE": [-26.3, -22.7, -20.2], "range": [26.3, 22.7, 20.2], "range_without_RPBE": [0.0, 0.1, 0.4]}}}, "in_rev-vdW-DF2": {"apart": {"MoO2F2*": "Mo to 3 Mo; O to 3 Mo (×2); Mo to a spectator's C"}, "along_the_path": {"before": {"eV_against_the_top_on_the_structures_mesh": -0.14, "parting_Mo1–F2_Å": 1.95, "bonded": "Mo to 4 Mo; F to 1 Mo; O to 2 Mo; O to 3 Mo; Mo to a spectator's O; Mo to a spectator's C"}, "top": {"eV_against_the_top_on_the_structures_mesh": 0.0, "parting_Mo1–F2_Å": 2.23, "bonded": "Mo to 4 Mo; F to 2 Mo; O to 2 Mo; O to 3 Mo; Mo to a spectator's C; Mo to a spectator's O"}, "after": {"eV_against_the_top_on_the_structures_mesh": -0.39, "parting_Mo1–F2_Å": 3.17, "bonded": "Mo to 4 Mo; F to 3 Mo; O to 2 Mo; O to 3 Mo; Mo to a spectator's C; Mo to a spectator's O"}}, "at_the_top": {"bonds_to_the_slab_Å": {"Mo1–Mo(s)": [2.83, 3.15, 3.45], "F2–Mo(s)": [2.16, 2.48], "O4–Mo(s)": [2.05, 2.21], "O5–Mo(s)": [2.02, 2.06, 2.11]}, "own_bonds_Å": {"Mo1–F2": 2.23, "Mo1–F3": 1.88, "Mo1–O4": 1.9, "Mo1–O5": 2.25}, "bader_charge_e": -1.35, "bader_charges_e": {"Mo1": 1.92, "F2": -0.67, "F3": -0.57, "O4": -0.98, "O5": -1.06}, "work_function_eV": {"the_layer_alone": 6.63, "with_it": 6.8}, "wavenumbers_cm-1": "98i 85 154 205 212 231 242 363 373 390 421 499 543 606 646", "to_the_nearest_spectators_Å": ["Mo1–C(l) 2.13", "Mo1–O(l) 1.99", "O4–C(l) 2.65", "O5–C(l) 2.79"], "structure_Å": "Mo1 0.00 0.00 2.19; F2 2.20 0.07 1.80; F3 0.74 0.05 3.92; O4 -1.35 -1.22 1.64; O5 0.85 -1.79 1.13; Mo(s) -0.70 -2.61 0.05; Mo(s) -1.74 -0.11 -0.04; Mo(s) 1.20 -0.11 -0.10; Mo(s) 0.14 2.32 0.06; Mo(s) 3.84 -0.13 -0.05; Mo(s) 2.10 -2.73 -0.15; C(l) -1.39 1.46 1.51; O(l) -1.43 1.23 2.80; C(l) -3.44 -2.81 1.96; C(l) 2.29 -4.12 1.66"}}, "notes": ["In RPBE the reactant lies above the free molecule at this structure, so barriers and rates from that state mean little there."], "doubts": ["The barrier to getting through the layer from the gas has no estimate here, and may be what limits this step.", "Some of these results are doubtful; see the notes after them."], "notes_on_the_results": {"doubts": ["On PET-MAD 37 of 112 starts of MoO2F2* on the clean face broke up, so it may split as it lands. Its state is only the lowest that stayed whole."]}, "run_times": ["a search for a fragment's layers with the learned potential PET-MAD (104 atoms): 2,762 s on 16 vCPUs (AMD EPYC).", "anneals by molecular dynamics, and relaxations with a learned potential, and not DFT (88 atoms): 91 s on one shared H100.", "relaxations with a learned potential, and not DFT (88 atoms): 1 s on one shared H100.", "rev-vdW-DF2 relaxation of a slab in our DFT code, 5 runs (88 atoms): 81 to 398 s each on 16 vCPUs (AMD EPYC, Intel Xeon).", "rev-vdW-DF2 single point on a slab in our DFT code, with a search for lower electronic states, 4 runs (88 to 93 atoms): 43 to 493 s each on 16 vCPUs (AMD EPYC, Intel Xeon).", "a search for a fragment's poses with the learned potential PET-MAD (69 atoms): 888 s on 16 vCPUs (AMD EPYC).", "a search for a step's saddles with the learned potential PET-MAD, 2 runs (69 to 93 atoms): 640 to 1,212 s each on 16 vCPUs (AMD EPYC, Intel Xeon).", "a search for a fragment's poses among spectators with the learned potential PET-MAD (93 atoms): 981 s on 16 vCPUs (Intel Xeon).", "rev-vdW-DF2 search for a saddle and its ends in our DFT code, with the learned potential PET-MAD choosing the steps (93 atoms): 3,778 s on 16 vCPUs (Intel Xeon).", "r²SCAN+rVV10 single point on a slab in our DFT code, with a search for lower electronic states, 2 runs (88 to 93 atoms): 214 to 233 s each on 16 vCPUs (AMD EPYC, Intel Xeon).", "optB88-vdW single point on a slab in our DFT code, with a search for lower electronic states, 2 runs (88 to 93 atoms): 65 to 148 s each on 16 vCPUs (AMD EPYC, Intel Xeon).", "RPBE single point on a slab in our DFT code, with a search for lower electronic states, 2 runs (88 to 93 atoms): 53 to 92 s each on 16 vCPUs (AMD EPYC, Intel Xeon).", "rev-vdW-DF2 force constants of an adsorbate by finite differences in our DFT code (93 atoms): 575 s on 16 vCPUs (Intel Xeon)."]}